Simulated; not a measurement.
{"formula": "NbI4", "space_group": "Cmc2_1", "property": "point defect", "of": {"defect": "I vacancy", "site": ["I", "8b", 0.2438, 0.2389, 0.8407]}, "method": {"name": "DD-RSH-CAM supercell at one k-point, with the atoms held where r²SCAN+rVV10 left them after a search in PBEsol, and corrected for its size", "program": "VASP 6.6.1, with our DFT code for the band gap and the permittivities, and pydefect 0.10.1 for the correction", "known_error": "Seven anion vacancies' levels were 0.2 eV from measured ones on average."}, "notes": ["The remaining notes are on the crystal's structure and ground state.", "The ground state's band edges weren't searched for again with spin–orbit coupling, so its gap with that may be too wide. The ground state's two gaps alone don't show whether spin–orbit coupling has inverted the bands.", "With spin–orbit coupling a gap in r²SCAN+rVV10 is usually too narrow, unless the bands are inverted, so it needn't be nearer the real one than the gap without."], "caution": "Some of these results are doubtful; see the notes after them.", "values": {"host_band_gap_eV": 1.25, "stable_charges": null, "transition_levels": [{"charges": "+1/0", "above_valence_band_eV": null, "below_conduction_band_eV": null}]}, "structure": {"cell": {"a": 7.734, "b": 13.283, "c": 14.058}, "sites": [["Nb", "8b", 0.2122, 0.1252, 0], ["I", "4a", 0, 0.0128, 0.4122], ["I", "4a", 0, 0.2629, 0.0883], ["I", "4a", 0, 0.2562, 0.5763], ["I", "4a", 0, 0.4931, 0.4232], ["I", "8b", 0.2438, 0.2389, 0.8407], ["I", "8b", 0.2457, 0.0113, 0.1591]], "relaxed_in": "r²SCAN+rVV10", "starting_structure": "a calculated one from the Materials Project"}, "ground_state": {"method": "r²SCAN+rVV10", "program": "our DFT code", "energy_above_hull_meV_per_atom": 0, "magnetic_order": "none"}, "notes_on_the_results": {"notes": ["Charges from +3 to −1 were calculated, in a supercell of 60 atoms whose images lie 13.3 Å apart. There, at one mean-value k-point, away from Γ, VASP relaxed nine defect structures with PBEsol, and then, with r²SCAN+rVV10, the best at each charge that the defect held. A relaxation stops, often at its first step in the second functional, once it is predicted to gain under 4 meV more in the first or 8 meV in the second, and that gain is counted. One that runs out of steps may have up to 50 meV left. The size correction (after Kumagai and Oba) uses a static permittivity taken as 8.6 to 13.4 by axis. In our DFT code's perturbation theory with r²SCAN a polar vibration is too near zero in frequency to fix the permittivity, and that vibration is taken as real and very soft. Of three sites it is on the one that is lowest at a charge of +1, by 0.49 and 1.56 eV in PBEsol. Its other charges were started only there, and on another site its levels may differ. Of the six sites that I has, only three were calculated.", "VASP then ran DD-RSH-CAM on two of the defect's structures and on the perfect cell, with the atoms held. Those are the states that were stable in r²SCAN or might become so, and the hybrid hasn't tested any other charge. The valence-band top is the perfect cell's highest level, moved by r²SCAN's step from its k-point to the true top, and the gap of 1.2 eV is DD-RSH-CAM's by our DFT code. These values leave out spin–orbit coupling, which narrows the ground state's gap by 0.22 eV. DD-RSH-CAM's share of exact exchange falls from 100% at short range to 13% at long range, which is the inverse of the crystal's electronic permittivity, and is half way between at 0.4 Å. Where a band edge is made of d levels whose shell isn't full, DD-RSH-CAM's gap can be far too wide: by 1 to 3 eV in the monoxides from MnO to NiO (Liu et al., 2020, J. Phys.: Condens. Matter 32, 015502). In our tests it is 0.7 eV too wide in TiO₂, whose shell is empty, and in LiCoO₂, whose cobalt has no moment, it is 6.5 eV where HSE06 gives 4.2.", "As the Fermi level rises through the gap, the defect's charge seems to go from +1 to 0. (+1/0) isn't settled, and came out 0.63 eV above the valence-band top and 0.62 eV below the conduction-band bottom. No negative state was found to be stable in the gap.", "Counting from the valence-band top, the study from r²SCAN+rVV10's energies, in HSE06's gap of 1.0 eV, has (+1/0) at 0.64 eV. That puts (+1/0) 0.38 eV below HSE06's conduction-band bottom.", "At a charge of +1, its nearest Nb (at first 2.71 Å away) moves about 0.5 Å outwards. At a charge of 0, with one unpaired electron, its nearest Nb (at first 2.71 Å away) moves about 0.4 Å outwards.", "At a charge of 0, DD-RSH-CAM leaves a force of 0.8 eV/Å, net of any in the perfect cell, on an atom, so that state might gain up to some tenths of an eV by relaxing.", "At a charge of 0 the host's own atoms have taken moments in the hybrid, which the runs without spin lack. That can make it far too stable, so these levels and energies can't be trusted.", "The remaining notes are on the crystal's structure and ground state.", "At its size, the gap in r²SCAN+rVV10 is typically 20 to 40% too narrow, by our tests, and can be under half the real one."]}, "run_times": {"this_property": ["Our DFT code, r²SCAN DFPT permittivity and Born charges with their ground state (20 atoms, 75 k-points, further k-points of its own for the field's response): 4.7 min on 16 vCPUs (Intel Xeon).", "Our DFT code, RPA@r²SCAN dielectric matrix at one q-point with its ground state (20 atoms, 1 k-point, 3,012 empty bands, 100 eV screening cutoff): 2.0 min on 16 vCPUs (Intel Xeon).", "Our DFT code, DD-RSH-CAM single point (20 atoms, 18 k-points): 6.3 min on 32 vCPUs (Intel Xeon).", "Our DFT code, DD-RSH-CAM's screened stand-in single point with band energies (20 atoms, 18 k-points, bands at 1 k-point): 3.8 min on 32 vCPUs (Intel Xeon).", "Our DFT code, r²SCAN single point (20 atoms, 18 k-points): 27 s on 4 vCPUs (AMD EPYC).", "Our DFT code, r²SCAN single point (20 atoms, 75 k-points): 20 s on 16 vCPUs (AMD EPYC).", "Our DFT code, r²SCAN single point with band energies, 2 runs (20 atoms, 32 k-points): 21 s (bands at 12 k-points) and 40 s (bands at 57 k-points) on 16 vCPUs (AMD EPYC).", "Our DFT code, r²SCAN single point with band energies, 2 runs (20 atoms, 32 k-points): 30 s (bands at 4 k-points) and 46 s (bands at 7 k-points) on 4 vCPUs.", "Our DFT code, HSE06 single point with band energies (20 atoms, 18 k-points, bands at 1 k-point): 3.3 min on 32 vCPUs (Intel Xeon).", "Our DFT code, HSE06 single point (20 atoms, 18 k-points): 2.1 min on 32 vCPUs (Intel Xeon).", "Our DFT code, r²SCAN DFPT Γ-point phonons, permittivity and Born charges with their ground state (20 atoms, 75 k-points, further k-points of its own for the field's response): 10 min on 16 vCPUs (Intel Xeon).", "pydefect, finite-size charge corrections, 9 runs: 2 to 4 s each on 4 vCPUs, summing to 26 s.", "Its runs, timed or not, include those on the perfect crystal, and the semilocal search for the defect's structures."]}}